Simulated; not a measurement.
{"title": "Further dissociation, on bare wurtzite ZnO(10-10): first WF₆ dissociates at its bond to F; and in this step the fragment gives F to the face", "sort": "further dissociation", "process": "Steps of this sort occur in chemical vapour and atomic layer deposition. These molecules and this surface are one of many combinations that were calculated for comparison, and need not be a working process.", "equation": "WF₅* → WF₄* + F*", "notation": "A star marks what is bound to the surface.", "surface": "bare wurtzite ZnO(10-10), carrying the product of WF₆ → WF₅* + F*. Its W atom is bonded to one O of the face's own", "molecules": ["WF₆, tungsten hexafluoride"], "series": [{"series": "on several surfaces: first WF₆ dissociates at its bond to F; and in this step the fragment gives F to the face", "what_changes": "the surface", "here": "bare wurtzite ZnO(10-10)"}, {"series": "on bare wurtzite ZnO(10-10): WF₆ loses one F after another, the first as it arrives from the gas", "what_changes": "the number of ligands already lost", "here": 1}], "method": {"slab": "The slab was cut from the bulk crystal, with 4 bilayers, of which the lowest 2 are held. Its back is bare and relaxed. The cell has r²SCAN+rVV10's own lattice constants. For this record DFT relaxed all but the 64 held atoms of the slab's 135 (WZn₆₄O₆₄F₆), in a periodic cell of 12.90 by 10.39 Å at 90° (1.34 nm²) that is 25 Å high.", "dft": "Plane-wave PAW DFT in our DFT code, with a cutoff of 570 eV (around which the plane waves fade out), the Γ point alone, Gaussian smearing of 0.01 eV and a dipole correction. Structures were converged on r²SCAN+rVV10's own forces, to 0.03 eV/Å unless a doubt says otherwise, by our optimiser, in which a learned potential only chooses the next point. Each energy is then a single point with a search for lower electronic states, magnetic ones included. The values in HSE06-D3(BJ), rev-vdW-DF2, RPBE and ωB97M-V are such single points on r²SCAN+rVV10's structures, and not those methods' own minima or saddles. RPBE has no dispersion term, so can put a state that dispersion binds, as it does a large adsorbed molecule, far too high. The values on a finer k-mesh are single points on the same structures. VASP 6.6.1 repeated r²SCAN+rVV10's single points, with its own PAW datasets and a cutoff of 600 eV.", "search": "Paths were searched with the potential PET-MAD (PET-MAD-S 1.6, learned from r²SCAN without spin), with D3(BJ) added. From 12 choices of reacting atoms it relaxed 201 poses with the bonds half made, tried to climb from 29 of them to saddles, and drove the bonds from 20 other starts, and found 19 paths, repeats included. The choices were of these sorts: towards a Zn atom bonded to three O, with the W brought to an O atom bonded to three Zn; towards a Zn atom bonded to one F and three O, with the W brought to an O atom bonded to three Zn. A second learned potential made 145 further searches for saddles. 8 of the lowest paths were then tried in DFT. The record gives one that runs downhill from the gas if there is one, and otherwise the lowest, preferring those without side reactions. Each saddle has a negative curvature in DFT, and was followed down on both sides. A lower path, or another reaction altogether, may exist.", "zero_point_terms": "They are harmonic, from the vibrations of 13 atoms at and around the reacting bonds, with all the others held. Each is for r²SCAN+rVV10's own states, and needn't suit a method whose value is between others.", "warnings": "The optimiser's points go through the program's interface for dynamics, which can warn of a trajectory's energy whenever the search jumps to an unrelated structure. A real change of electronic state at a given structure shows against its single point, and is then listed as a doubt."}, "known_errors": ["This sort of step hasn't been checked against measurements. Where 17 of our saddles' energies from the gas were set against experiments, mostly for small molecules on silicon and metals, r²SCAN+rVV10 was off by 0.38 eV on average (70% of their mean size), and too low in 16. On the same structures the error was 0.30 eV (55%) in rev-vdW-DF2, 0.28 eV (51%) in RPBE.", "In 97 random steps of this kind, searched with one potential, a second search with twice the tries found a path more than 0.1 eV lower, or one with no barrier, in 16, where barriers averaged 0.9 eV. Three slower ones hadn't ended, and neither search can find a mechanism that wasn't among its routes.", "On our structures, mostly of non-metals, VASP's single points repeated 133 of r²SCAN+rVV10's barriers to 0.008 eV on average (1% of their mean size), and 159 reaction energies to 0.012 eV (1%). A finer k-mesh moved such values by under 0.01 eV on average (under 1%), and by 0.17 eV at most.", "Energies are electronic ones, extrapolated to no smearing, with no zero-point, thermal or entropy terms and no spin–orbit coupling. They hold for this slab and coverage, and the slab's size wasn't varied for this case."], "reacting_bonds": {"site_and_mechanism": "towards a Zn atom bonded to three O, with the W brought to an O atom bonded to three Zn", "bonds_to_form": ["F130–Zn118", "W129–O126"], "bonds_to_break": ["W129–F130"], "bonds_free_to_break_or_stay": ["O126–Zn118"]}, "outcome": "Three saddles were found on the path.", "values": [{"quantity": "barrier", "definition": "The energy of saddle 3 less that of intermediate 1. It's the path's largest rise from a minimum to a later saddle. In rev-vdW-DF2 and RPBE, another of the path's saddles or minima gives a larger value, which is the one given.", "eV": {"r²SCAN+rVV10": 0.61, "HSE06-D3(BJ)": 0.48, "rev-vdW-DF2": 0.54, "RPBE": 0.65, "ωB97M-V": 0.53, "r²SCAN+rVV10 on a finer k-mesh": 0.62, "r²SCAN+rVV10 in VASP": 0.6}, "agreement": "The slab's 4 methods with dispersion span 0.13 eV, or 21% of r²SCAN+rVV10's value.", "zero_point_term_to_add_eV": {"r²SCAN+rVV10": -0.03}}, {"quantity": "reverse barrier"}, {"quantity": "reaction energy"}, {"quantity": "reaction energy to the lowest product found"}], "notes": ["Where two minima follow each other on the path, the saddle between them wasn't located. They can differ in conformation or in bonding.", "HSE06-D3(BJ)'s values are less sure, since the program warned of the surface before the step (dispersion reference change)."], "states": {"about": "All of these are r²SCAN+rVV10's, unless a key names another method. An atom's number is its place in the cell, and a bonded neighbour is any atom within about 1.3 times the sum of the covalent radii, which at a saddle can be a mere contact. Energies count from the surface before the step, with any arriving gas far away. An imaginary wavenumber is from DFT's curvature along a direction that the optimiser's model gave, so its size is a lower limit. A slab's gap and edges are those of the whole thin slab at its k-points, surface states and underside included, so they aren't the material's own. The dipole is the whole cell's, and is positive where its positive end is on top.", "in_order": [{"state": "the surface before the step", "is": "a minimum", "energy_eV": 0.0, "lengths_Å": {"F130–Zn118": 4.24, "W129–O126": 3.74, "W129–F130": 1.87, "O126–Zn118": 1.85}, "bonded_neighbours_Å": {"Zn118": "O126 1.85, O112 1.91, O110 1.92", "O126": "Zn118 1.85, Zn104 1.88, Zn102 1.92", "W129": "O128 1.81, F132 1.83, F135 1.84, F130 1.87, F134 1.87, F133 1.95", "F130": "W129 1.87"}, "bader_charges_e": {"Zn118": 1.26, "O126": -1.24, "W129": 3.39, "F130": -0.64}, "gap_eV": {"r²SCAN+rVV10": 1.3, "HSE06-D3(BJ)": 2.56}, "band_edges_from_the_vacuum_eV": {"r²SCAN+rVV10": {"highest_filled": -6.52, "lowest_empty": -5.23}, "HSE06-D3(BJ)": {"highest_filled": -7.36, "lowest_empty": -4.8}}, "dipole_e_Å": -0.46}, {"state": "the path's start", "is": "a minimum", "energy_eV": 0.0, "lengths_Å": {"F130–Zn118": 5.9, "W129–O126": 3.74, "W129–F130": 1.87, "O126–Zn118": 1.85}}, {"state": "saddle 1", "is": "a saddle", "energy_eV": 0.38, "lengths_Å": {"F130–Zn118": 4.38, "W129–O126": 2.91, "W129–F130": 1.87, "O126–Zn118": 1.87}, "angles_deg": {"W129–F130–Zn118": 64, "O126–Zn118–F130": 50, "F130–W129–O126": 91, "Zn118–O126–W129": 109}, "imaginary_wavenumber_per_cm": 55, "bonded_neighbours_Å": {"Zn118": "O126 1.87, O112 1.90, O110 1.93", "O126": "Zn118 1.87, Zn104 1.92, Zn102 1.96", "W129": "O128 1.80, F132 1.82, F130 1.87, F135 1.90, F134 1.91, F133 1.97", "F130": "W129 1.87"}, "bader_charges_e": {"Zn118": 1.27, "O126": -1.24, "W129": 3.35, "F130": -0.61}, "gap_eV": {"r²SCAN+rVV10": 1.28, "HSE06-D3(BJ)": 2.47}, "dipole_e_Å": -0.43}, {"state": "intermediate 1", "is": "a minimum", "energy_eV": -0.16, "lengths_Å": {"F130–Zn118": 3.49, "W129–O126": 1.99, "W129–F130": 1.87, "O126–Zn118": 2.03}, "bonded_neighbours_Å": {"Zn118": "O112 1.91, O110 1.91, O126 2.03, F135 2.12", "O126": "W129 1.99, Zn118 2.03, Zn104 2.05, Zn102 2.11", "W129": "F132 1.84, F130 1.87, F134 1.96, F133 1.97, F135 2.06, O128 1.90, O126 1.99", "F130": "W129 1.87"}, "bader_charges_e": {"Zn118": 1.34, "O126": -1.22, "W129": 3.33, "F130": -0.59}, "gap_eV": {"r²SCAN+rVV10": 1.27, "HSE06-D3(BJ)": 2.5}, "dipole_e_Å": -0.58, "other_bonds_since_the_reactants": "Zn117–F134, Zn118–F135 and Zn120–O128 formed, and Zn120–O127 parted"}, {"state": "saddle 2", "is": "a saddle", "energy_eV": 0.13, "lengths_Å": {"F130–Zn118": 2.51, "W129–O126": 1.99, "W129–F130": 1.95, "O126–Zn118": 2.0}, "angles_deg": {"W129–F130–Zn118": 88, "O126–Zn118–F130": 62, "F130–W129–O126": 73, "Zn118–O126–W129": 103}, "imaginary_wavenumber_per_cm": 73, "bonded_neighbours_Å": {"Zn118": "O112 1.89, O110 1.90, O126 2.00", "O126": "W129 1.99, Zn118 2.00, Zn104 2.01, Zn102 2.11", "W129": "O128 1.84, O126 1.99, F132 1.84, F130 1.95, F135 1.97, F134 1.98, F133 2.03", "F130": "W129 1.95"}, "bader_charges_e": {"Zn118": 1.32, "O126": -1.21, "W129": 3.31, "F130": -0.66}, "gap_eV": {"r²SCAN+rVV10": 1.31, "HSE06-D3(BJ)": 2.59}, "dipole_e_Å": -0.65, "other_bonds_since_the_reactants": "Zn117–F134 and Zn120–F135 formed"}, {"state": "intermediate 2", "is": "a minimum", "energy_eV": 0.06, "lengths_Å": {"F130–Zn118": 2.05, "W129–O126": 1.93, "W129–F130": 2.05, "O126–Zn118": 2.12}, "other_bonds_since_the_reactants": "Zn117–F134 and Zn120–F135 formed"}, {"state": "intermediate 3", "is": "a minimum", "energy_eV": 0.3, "lengths_Å": {"F130–Zn118": 1.92, "W129–O126": 1.86, "W129–F130": 2.11, "O126–Zn118": 3.06}, "other_bonds_since_the_reactants": "Zn117–F133, Zn118–O125 and Zn120–F135 formed, and Zn119–F133 parted"}, {"state": "saddle 3", "is": "a saddle", "energy_eV": 0.45, "lengths_Å": {"F130–Zn118": 1.83, "W129–O126": 1.83, "W129–F130": 2.7, "O126–Zn118": 3.08}, "angles_deg": {"W129–F130–Zn118": 106, "O126–Zn118–F130": 57, "F130–W129–O126": 66, "Zn118–O126–W129": 93}, "imaginary_wavenumber_per_cm": 103, "bonded_neighbours_Å": {"Zn118": "F130 1.83, O112 1.96, O110 1.98, O125 2.19", "O126": "W129 1.83, Zn102 2.05, Zn104 2.07", "W129": "O126 1.83, O128 1.89, F134 1.84, F132 1.88, F135 1.88, F133 2.05", "F130": "Zn118 1.83"}, "bader_charges_e": {"Zn118": 1.35, "O126": -1.12, "W129": 3.31, "F130": -0.74}, "gap_eV": {"r²SCAN+rVV10": 1.32, "HSE06-D3(BJ)": 2.61}, "dipole_e_Å": -0.79, "other_bonds_since_the_reactants": "Zn117–F133 and Zn118–O125 formed, and Zn119–F133 parted"}, {"state": "the path's end", "is": "a minimum", "energy_eV": 0.11, "lengths_Å": {"F130–Zn118": 1.89, "W129–O126": 1.84, "W129–F130": 3.95, "O126–Zn118": 2.96}, "bonded_neighbours_Å": {"Zn118": "F130 1.89, O112 1.95, O110 1.98, O125 2.27", "O126": "W129 1.84, Zn102 2.08, Zn104 2.10", "W129": "O126 1.84, O128 1.85, F134 1.86, F132 1.86, F135 1.89, F133 1.98", "F130": "Zn118 1.89, Zn116 2.09"}, "bader_charges_e": {"Zn118": 1.36, "O126": -1.13, "W129": 3.31, "F130": -0.74}, "gap_eV": {"r²SCAN+rVV10": 1.3, "HSE06-D3(BJ)": 2.59}, "dipole_e_Å": -0.69, "other_bonds_since_the_reactants": "Zn116–F130, Zn117–F133 and Zn118–O125 formed, and Zn119–F133 parted"}]}, "structures": {"about": "Positions in Å of the reacting groups and the atoms that hold them, with the vacuum along +z. The slab is periodic in its plane, so two bonded atoms may be printed a cell apart. The minima and saddles are r²SCAN+rVV10's.", "the path's start": "Zn102 6.43 10.34 14.51; Zn104 9.59 10.48 14.37; O110 6.45 7.14 14.39; O112 9.76 7.16 14.48; Zn116 4.79 7.89 15.02; Zn118 8.09 7.92 15.01; O125 8.06 4.54 15.32; O126 8.10 9.75 15.26; O128 11.25 10.16 15.60; W129 11.08 10.55 17.36; F130 10.89 11.08 19.14; F132 12.82 10.17 17.76; F133 11.71 12.36 16.99; F134 9.42 11.37 17.10; F135 10.33 8.92 17.76", "saddle 1": "Zn102 6.46 10.34 14.57; Zn104 9.49 10.56 14.15; O110 6.49 7.16 14.43; O112 9.77 7.14 14.45; Zn116 4.80 7.88 15.02; Zn118 8.15 7.93 15.05; O125 8.07 4.55 15.33; O126 8.19 9.78 15.32; O128 11.06 10.16 15.45; W129 10.40 10.42 17.10; F130 9.29 10.24 18.59; F132 11.84 10.05 18.15; F133 11.38 12.12 17.07; F134 9.09 11.76 16.75; F135 10.08 8.54 17.05", "saddle 2": "Zn102 6.47 10.37 14.52; Zn104 9.74 10.72 13.86; O110 6.49 7.20 14.46; O112 9.75 7.13 14.46; Zn116 4.78 7.89 15.05; Zn118 8.14 7.86 15.13; O125 8.06 4.56 15.34; O126 8.43 9.84 15.10; O128 10.96 10.00 15.35; W129 9.66 10.15 16.63; F130 8.16 9.10 17.31; F132 10.05 10.25 18.42; F133 10.69 11.89 16.78; F134 8.36 11.63 16.79; F135 10.33 8.32 16.90", "the path's end": "Zn102 6.47 10.34 14.53; Zn104 9.69 10.75 14.02; O110 6.41 7.04 14.19; O112 9.66 7.17 14.56; Zn116 5.03 7.82 15.35; Zn118 7.94 7.03 15.45; O125 8.04 4.77 15.27; O126 8.32 9.97 15.41; O128 10.96 10.24 15.54; W129 9.56 10.13 16.76; F130 6.60 7.51 16.70; F132 10.70 10.77 18.09; F133 9.02 12.03 16.75; F134 8.30 9.84 18.09; F135 9.95 8.30 17.02"}, "run_times": ["search for the lowest product with the learned potential PET-MAD and D3(BJ), 2 runs (135 atoms): 363 to 471 s each on 16 vCPUs (AMD EPYC, Intel Xeon).", "first guesses at the step's saddles with the learned potential PET-MAD and D3(BJ), 2 runs (135 atoms): 273 to 430 s each on 16 vCPUs (AMD EPYC).", "relaxations with a learned potential, and not DFT, 2 runs (135 atoms): 37 to 61 s each on one shared H100.", "checks of the proposed structures with the learned potential PET-MAD and D3(BJ), 3 runs (135 atoms): 18 to 174 s each on 8 vCPUs (AMD EPYC, Intel Xeon).", "r²SCAN+rVV10 relaxation in our DFT code, with the learned potential PET-MAD choosing the steps, 10 runs (128 to 135 atoms): 47 to 146 s each on 16 vCPUs (AMD EPYC, Intel Xeon).", "r²SCAN+rVV10 single point in our DFT code, with a search for lower electronic states, 20 runs (128 to 135 atoms): 73 to 471 s each on 16 vCPUs (AMD EPYC, AMD EPYC 9755, Intel Xeon, Intel Xeon 6975P-C).", "r²SCAN+rVV10 relaxation of a molecule in our DFT code, with the learned potential PET-MAD choosing the steps (7 atoms): 19 s on 8 vCPUs (AMD EPYC).", "r²SCAN+rVV10 single point of a molecule in our DFT code, with a search for lower electronic states (7 atoms): 31 s on 8 vCPUs (AMD EPYC).", "search for the step's paths with the learned potential PET-MAD and D3(BJ) (135 atoms): 6,698 s on 16 vCPUs (AMD EPYC).", "searches for saddles and their ends with a learned potential, and not DFT, 3 runs (135 atoms): 26 to 250 s each on one shared H100.", "r²SCAN+rVV10 search for saddles and their ends in our DFT code, with the learned potential PET-MAD choosing the steps (135 atoms): 2,825 s on 16 vCPUs (Intel Xeon).", "rev-vdW-DF2 single point in our DFT code, with a search for lower electronic states, 2 runs (135 atoms): 46 to 99 s each on 16 vCPUs (AMD EPYC, Intel Xeon).", "RPBE single point in our DFT code, with a search for lower electronic states, 2 runs (135 atoms): 33 to 100 s each on 16 vCPUs (AMD EPYC, Intel Xeon).", "HSE06-D3(BJ) single point in our DFT code, with a search for lower electronic states, 2 runs (135 atoms): 16 s each on one H100.", "ωB97M-V single point in our DFT code, with a search for lower electronic states, 2 runs (135 atoms): 30 to 31 s each on one H100.", "rev-vdW-DF2 single points on 5 structures in our DFT code, with a search for lower electronic states (135 atoms): 525 s on 16 vCPUs (Intel Xeon).", "RPBE single points on 5 structures in our DFT code, with a search for lower electronic states (135 atoms): 525 s on 16 vCPUs (Intel Xeon).", "HSE06-D3(BJ) single points on 5 structures in our DFT code, with a search for lower electronic states (135 atoms): 76 s on one H100.", "ωB97M-V single points on 5 structures in our DFT code, with a search for lower electronic states (135 atoms): 140 s on one H100.", "r²SCAN+rVV10 single points on 5 structures in our DFT code, with a search for lower electronic states (135 atoms): 1,629 s on 16 vCPUs (Intel Xeon).", "r²SCAN+rVV10 force constants by finite differences in our DFT code, 6 runs (135 atoms): 844 to 2,203 s each on 16 vCPUs (AMD EPYC, Intel Xeon)."]}